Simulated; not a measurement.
{"formula": "NbWNi14", "space_group": "P4/mmm", "property": "orbital make-up of the electronic states", "method": {"name": "r²SCAN, with Löwdin's projections of the states", "program": "our DFT code", "known_error": "In our tests on 61 crystals, our DFT code and VASP agreed within 0.05 eV on a centre and 1 point on a share nine times in ten, but another choice of orbitals often changes a share by 10 to 60% of itself, and typically moves a centre by 0.1 eV, or by 0.3 for an early metal's d and 0.7 for a metal's p."}, "notes": ["Our DFT code projects the states on free atoms' orbitals, made orthogonal by Löwdin's method, and our own script averages over energy, so counts and shares are approximate.", "A shell's centre is the mean energy of the middle 80% of its filled states, over all its element's atoms, and its marks are the means around their 10% and 90% points. Its count includes its share of the bonds, so a formally empty shell has one too.", "Energies are from the Fermi level, and states are counted down to −12 eV, or −17 for Nb 4d and W 5d. A shell may have gaps between its marks, so its centre is a mean and needn't be a level. Weight in a distant band can pull a mark far out, and the centre too.", "Densities of states are of both spins, and are converged to about 5%, except beside narrow peaks and in dips. Those at the Fermi level are averaged over about 0.1 eV, so beside a steep edge they take in its tail.", "The rest of the states lies in shells that aren't named, such as most elements' outer s, or in no orbital, as between the atoms. Most metals' empty p shells aren't projected on, so their neighbours' counts and shares take in part of that weight.", "These states are calculated without spin–orbit coupling, which would split W 5d.", "The remaining notes are on the crystal's structure and ground state.", "r²SCAN can give a metal moments that are too large, or that the real one lacks, and can choose the wrong order."], "values": {"filled_shells": {"Nb 4d": {"electrons_per_atom": 4.4, "centre_eV": -3.67, "lower_mark_eV": -5.6, "upper_mark_eV": -1.3}, "W 5d": {"electrons_per_atom": 5.0, "centre_eV": -3.85, "lower_mark_eV": -5.5, "upper_mark_eV": -1.2}, "Ni 3d": {"electrons_per_atom": 8.8, "centre_eV": -2.18, "lower_mark_eV": -4.1, "upper_mark_eV": -0.6}}, "states_at_the_fermi_level_per_eV_per_atom": 0.94, "mean_states_per_eV_per_atom_in_ranges_from_the_fermi_level": {"−1.5 to 0 eV": 1.79, "−0.3 to 0 eV": 1.22, "0 to 0.3 eV": 0.64, "0 to 1.5 eV": 0.76}, "shares_at_the_fermi_level_percent": {"Ni 3d": 90, "W 5d": 3, "Nb 4d": 2, "the rest": 5}, "states_at_the_fermi_level_per_eV_per_atom_of_its_element": {"Nb 4d": 0.28, "W 5d": 0.44, "Ni 3d": 0.97}}, "structure": {"cell": {"a": 5.06, "c": 6.979}, "sites": [["Nb", "1a", 0, 0, 0], ["W", "1c", 0.5, 0.5, 0], ["Ni", "1b", 0, 0, 0.5], ["Ni", "1d", 0.5, 0.5, 0.5], ["Ni", "2e", 0, 0.5, 0.5], ["Ni", "2f", 0, 0.5, 0], ["Ni", "8r", 0.2522, 0.2522, 0.2556]], "relaxed_in": "r²SCAN", "starting_structure": "a calculated one from the Alexandria database"}, "ground_state": {"method": "r²SCAN", "program": "our DFT code", "energy_above_hull_meV_per_atom": 37, "magnetic_order": "ferromagnetic"}, "notes_on_the_results": {"notes": ["Within 1.5 eV of the Fermi level the density of states, per eV and atom and averaged over about 0.1 eV, is highest (2.52) at the lower end of that range. Within 1.5 eV of the Fermi level it is lowest (0.47) at +0.35 eV."]}, "run_times": {"this_property": ["Our DFT code, r²SCAN single point with density of states, 2 runs (16 atoms, 1,690-point k-mesh for the density of states, spin-polarised): 61 s (245 k-points) and 2.5 min (968 k-points) on 16 vCPUs (AMD EPYC)."]}}